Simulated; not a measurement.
{"material": "amorphous C₈₉Si₁₁ at 3.146 g/cm³", "nominal_atomic_percent": {"C": 89.0, "Si": 11.0}, "how_its_cells_were_made": "Learned potentials (NEPs) cooled 6 melts of about 100 atoms (starting temperature 5000 to 5500 K) at 11 to 780 K/ps, at the stated density. Of several coolings of each, the amorphous one of lowest energy was annealed by the learned potential PET-MAD. The amorphous ones were 6 from NEP89. VASP, in r²SCAN+rVV10 without spin, then relaxed each glass's atoms at 0 K. Springs hindered gas molecules from forming while it was hot. The density is an input. So fast a quench leaves far more dangling bonds than a real film has, and the composition may really crystallise or unmix.", "cell": "Number 5 of 6. One cell's values scatter about the glass's.", "atoms_in_the_cell": {"C": 89, "Si": 11}, "structure": {"method": "A learned potential's quench, last relaxed in r²SCAN+rVV10 by our DFT code.", "cubic_cell_side_angstrom": 8.993, "positions_angstrom": {"C": [[4.88, 3.1, 4.22], [0.11, 2.15, 6.19], [2.41, 0.87, 5.7], [2.02, 1.39, 8.61], [3.84, 2.88, 5.46], [7.78, 0.1, 6.67], [6.7, 1.92, 0.23], [3.59, 0.61, 6.31], [5.98, 4.3, 8.77], [8.27, 0.49, 4.39], [8.15, 4.9, 7.64], [5.84, 0.49, 4.56], [8.37, 5.86, 4.51], [7.89, 6.29, 7.28], [4.78, 6.84, 4.25], [8.02, 0.02, 1.61], [4.26, 8.46, 6.87], [5.21, 6.15, 7.07], [7.0, 8.48, 4.55], [7.78, 3.07, 0.56], [5.27, 0.81, 3.38], [2.38, 2.38, 5.27], [3.03, 0.34, 0.3], [3.52, 8.73, 2.65], [5.36, 4.88, 2.31], [6.91, 0.62, 0.98], [0.74, 4.87, 7.7], [2.16, 2.82, 7.89], [1.05, 6.4, 8.02], [6.54, 6.97, 7.05], [1.36, 0.54, 2.21], [4.77, 4.51, 3.69], [1.08, 3.63, 8.64], [2.16, 6.65, 8.92], [5.9, 3.26, 7.6], [5.41, 7.35, 3.01], [0.66, 1.31, 8.99], [3.54, 3.61, 7.8], [5.24, 5.0, 6.05], [6.92, 5.07, 2.57], [2.68, 5.07, 5.76], [3.82, 4.21, 6.27], [8.69, 6.92, 8.48], [8.19, 2.65, 7.24], [2.75, 7.79, 0.43], [5.0, 8.68, 2.47], [4.63, 2.58, 7.78], [3.53, 7.2, 4.57], [2.66, 5.41, 0.66], [3.84, 4.66, 0.0], [4.05, 7.12, 6.76], [1.79, 3.12, 4.02], [5.47, 5.56, 4.61], [6.87, 2.09, 7.71], [7.45, 4.51, 0.0], [6.34, 7.95, 8.12], [6.47, 0.93, 6.89], [3.37, 2.18, 2.24], [5.06, 5.5, 8.51], [2.8, 0.76, 1.84], [4.44, 1.81, 6.34], [4.59, 2.62, 1.45], [7.78, 4.01, 6.57], [1.35, 4.45, 6.31], [5.41, 0.0, 7.67], [5.29, 6.45, 0.63], [5.05, 1.92, 0.2], [2.9, 8.2, 3.76], [8.47, 6.74, 5.84], [6.28, 3.87, 6.28], [1.51, 2.88, 6.42], [4.93, 4.03, 1.06], [2.93, 6.62, 5.85], [4.89, 6.28, 2.03], [0.36, 0.64, 1.32], [5.79, 1.47, 5.69], [8.88, 0.71, 5.82], [7.33, 7.83, 5.9], [4.68, 2.11, 3.04], [4.68, 0.52, 0.05], [5.58, 8.84, 1.09], [6.18, 2.82, 5.09], [6.98, 5.89, 3.87], [2.3, 3.13, 2.72], [6.85, 7.41, 3.39], [7.86, 7.69, 2.28], [8.93, 2.66, 8.65], [1.24, 0.02, 5.79], [5.86, 7.58, 0.38]], "Si": [[1.37, 4.26, 1.43], [0.0, 4.19, 5.09], [8.11, 8.63, 8.42], [7.8, 6.11, 1.1], [1.06, 8.66, 3.84], [3.03, 6.64, 1.95], [2.87, 4.94, 3.79], [1.23, 7.28, 6.33], [8.12, 3.63, 2.32], [7.79, 2.28, 4.13], [0.37, 6.67, 2.99]]}}, "density": {"method": "It's an input.", "g_per_cm3": 3.15}, "pressure": {"method": "The static pressure at that density, in r²SCAN+rVV10 by our DFT code.", "known_error": "It was within 1.5 GPa of VASP's in 19 films. It depends on the quench, and isn't a prediction of a deposited film's stress.", "gpa": 3.9}, "thermal_conductivity": {"method": "Calculated by the harmonic theory of Allen and Feldman, in r²SCAN+rVV10 without spin, by our plane-wave PAW DFT code. That relaxed the cell's atoms again at its volume, to 0.003 eV/Å, and found its force constants by perturbation theory, at 500 eV and the k-point (¼, ¼, ¼). They were interpolated to 4×4×4 wavevectors, with the long-ranged forces of the Born charges. A mode's diffusivity sums its couplings to the others by the heat flux, and we gave that sum's delta function a Gaussian's standard deviation of 2.8 meV, which is four spacings of the lower half of the modes. The modes have Bose–Einstein statistics, and the structure is frozen at every temperature. Anharmonicity, the long free paths of sound waves, any electrons' heat and a film's interfaces are left out.", "known_error": "It failed its check, and can read far too low. For 17 films of silicon nitride, silicon and carbon at room temperature, it gave a median 0.7 of the measured value, and 0.4 to 1.0 for eight in ten. It told them apart no better than one constant does. Hydrogenated silicon came out at a third of the measured value, and a bulk diamond-like carbon at under a tenth. Three carbon films read 0.8 to 1.5 at room temperature, and 0.4 to 0.9 at 100 K.", "cautions": ["Some of these results are doubtful; see the notes after them."], "at_300_k_w_per_m_k": 1.61, "along_x_y_and_z_at_300_k_w_per_m_k": [1.53, 1.79, 1.52], "by_temperature_w_per_m_k": {"100 K": 0.369, "150 K": 0.691, "200 K": 1.03, "250 K": 1.34, "300 K": 1.61, "400 K": 2.03, "500 K": 2.3, "600 K": 2.49}, "notes_on_the_results": {"cautions": ["In this cell, halving or doubling the Gaussian changes the value at 100 K by 32%."]}}, "dielectric_response": {"method": "Perturbation theory in r²SCAN+rVV10 by our DFT code, on a shifted 2×2×2 mesh, with the ions' part from the harmonic modes at Γ. One soft mode can dominate that part in a cell.", "known_error": "These weren't checked against measurements, and defect levels in a quenched cell's gap can inflate them. In 16 cells the electronic constant was a median 7% above that of a method in VASP, and the static one 11%.", "electronic_dielectric_constant": 11.2, "static_dielectric_constant": 13.7, "mean_born_charges_e": {"C": -0.23, "Si": 1.88}}, "run_times": ["r²SCAN+rVV10 relaxation, perturbation theory with a field and Allen–Feldman sums in our DFT code (100 atoms): 365 s on 16 vCPUs (AMD EPYC)."]}